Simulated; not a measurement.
{"series": "Core levels after adsorption of compounds of Co on Ir(111), with a quarter layer of O in fcc hollows (2×2)", "what_changes": "the ligands", "about": "These values are gathered from the members' own records, and the series may have further members that aren't given here. A pair of members is compared in the methods that have both. The methods disagree on it if two put it in opposite orders, each by more than any stated margin, and it's otherwise too close to tell if one is within that margin. Signs are counted likewise. A percentage is null where the mean size is within the margin. Agreement between methods doesn't show that they're right.", "quantities": [{"quantity": "Co 2p3/2 binding energy from the Fermi level, in eV", "methods_and_checks": ["Plane-wave PAW DFT in VASP 6.6.1, as the difference of total energies with and without a core hole, corrected on a surface for the hole's periodic images. Each functional takes the same structure, which r²SCAN+rVV10 in our DFT code relaxed, mostly from a learned potential's proposal. Each element's binding energies are tied to one measured line, so the functionals' agreement on their size shows little, and it's their changes between members that test them. The runs have a frozen core, and on our test molecules r²SCAN's 2p shifts of Al, Si, P and S were on average 6 to 7% larger than all-electron PySCF's, by up to 0.6 eV, and some metals' were off by as large a share or more. A small shift whose initial- and final-state parts nearly cancel can be off by a larger one. A member with unlike atoms of an element gives the sort that its note names. Unless the quantity names an element, that atom can be of another element from one member to the next, as the one that binds comes first. Outside metals each face has its own zero, its vacuum level, so a change of binding energy between faces includes that of their potentials, and spectra wouldn't show it as it stands. Members can differ in their site and coverage, and their own records have the known errors."], "members": [{"member": "Co(CO)3(NO)", "note": "2p3/2 of Co in Co(CO)3(NO), bonded to 3 C and N, and to 2 Ir of the surface; its own record has a doubt; its sort is unchecked against measurements", "r²SCAN": 779.47, "RPBE": 779.47, "PBEsol": 779.48}, {"member": "CoCp(CO)2", "note": "2p3/2 of Co in CoCp(CO)2, bonded to 7 C, and to Ir of the surface; its sort is unchecked against measurements", "r²SCAN": 778.95, "RPBE": 778.98, "PBEsol": 779.01}], "agreement": {"margin": 0.1, "all methods": {"on_each_member's_sign": {"agree": 2, "disagree": 0}, "on_each_pair's_order": {"agree": 1, "disagree": 0}}, "RPBE against r²SCAN": {"on_each_member's_sign": {"agree": 2, "disagree": 0}, "on_each_pair's_order": {"agree": 1, "disagree": 0}, "mean_difference": 0.015, "mean_absolute_difference_as_percent_of_the_mean_size": 0.0, "mean_absolute_difference_in_changes_between_members_as_percent_of_their_mean_size": 5.8}, "PBEsol against r²SCAN": {"on_each_member's_sign": {"agree": 2, "disagree": 0}, "on_each_pair's_order": {"agree": 1, "disagree": 0}, "mean_difference": 0.035, "mean_absolute_difference_as_percent_of_the_mean_size": 0.0, "mean_absolute_difference_in_changes_between_members_as_percent_of_their_mean_size": 9.6}}}, {"quantity": "shift of the named atom's line from the free molecule's, in eV", "methods_and_checks": ["Plane-wave PAW DFT in VASP 6.6.1, as the difference of total energies with and without a core hole, corrected on a surface for the hole's periodic images. Each functional takes the same structure, which r²SCAN+rVV10 in our DFT code relaxed, mostly from a learned potential's proposal. Each element's binding energies are tied to one measured line, so the functionals' agreement on their size shows little, and it's their changes between members that test them. The runs have a frozen core, and on our test molecules r²SCAN's 2p shifts of Al, Si, P and S were on average 6 to 7% larger than all-electron PySCF's, by up to 0.6 eV, and some metals' were off by as large a share or more. A small shift whose initial- and final-state parts nearly cancel can be off by a larger one. A member with unlike atoms of an element gives the sort that its note names. Unless the quantity names an element, that atom can be of another element from one member to the next, as the one that binds comes first. Outside metals each face has its own zero, its vacuum level, so a change of binding energy between faces includes that of their potentials, and spectra wouldn't show it as it stands. Members can differ in their site and coverage, and their own records have the known errors."], "members": [{"member": "Co(CO)3(NO)", "note": "2p3/2 of Co in Co(CO)3(NO), bonded to 3 C and N, and to 2 Ir of the surface; counted from free Co(CO)3(NO)'s Co bonded to N and 3 C; its own record has a doubt; its sort is unchecked against measurements", "r²SCAN": -2.59, "RPBE": -2.63, "PBEsol": -2.47}, {"member": "CoCp(CO)2", "note": "2p3/2 of Co in CoCp(CO)2, bonded to 7 C, and to Ir of the surface; counted from free CoCp(CO)2's Co bonded to 7 C; its sort is unchecked against measurements", "r²SCAN": -1.81, "RPBE": -1.88, "PBEsol": -1.68}], "agreement": {"margin": 0.1, "all methods": {"on_each_member's_sign": {"agree": 2, "disagree": 0}, "on_each_pair's_order": {"agree": 1, "disagree": 0}}, "RPBE against r²SCAN": {"on_each_member's_sign": {"agree": 2, "disagree": 0}, "on_each_pair's_order": {"agree": 1, "disagree": 0}, "mean_difference": -0.055, "mean_absolute_difference_as_percent_of_the_mean_size": 2.5, "mean_absolute_difference_in_changes_between_members_as_percent_of_their_mean_size": 3.8}, "PBEsol against r²SCAN": {"on_each_member's_sign": {"agree": 2, "disagree": 0}, "on_each_pair's_order": {"agree": 1, "disagree": 0}, "mean_difference": 0.125, "mean_absolute_difference_as_percent_of_the_mean_size": 5.7, "mean_absolute_difference_in_changes_between_members_as_percent_of_their_mean_size": 1.3}}}, {"quantity": "O 1s binding energy from the Fermi level, in eV", "methods_and_checks": ["Plane-wave PAW DFT in VASP 6.6.1, as the difference of total energies with and without a core hole, corrected on a surface for the hole's periodic images. Each functional takes the same structure, which r²SCAN+rVV10 in our DFT code relaxed, mostly from a learned potential's proposal. Each element's binding energies are tied to one measured line, so the functionals' agreement on their size shows little, and it's their changes between members that test them. The runs have a frozen core, and on our test molecules r²SCAN's 2p shifts of Al, Si, P and S were on average 6 to 7% larger than all-electron PySCF's, by up to 0.6 eV, and some metals' were off by as large a share or more. A small shift whose initial- and final-state parts nearly cancel can be off by a larger one. A member with unlike atoms of an element gives the sort that its note names. Unless the quantity names an element, that atom can be of another element from one member to the next, as the one that binds comes first. Outside metals each face has its own zero, its vacuum level, so a change of binding energy between faces includes that of their potentials, and spectra wouldn't show it as it stands. Members can differ in their site and coverage, and their own records have the known errors."], "members": [{"member": "Co(CO)3(NO)", "note": "1s of O in Co(CO)3(NO), bonded to C, and to Ir of the surface; its own record has a doubt; its sort is unchecked against measurements", "r²SCAN": 530.64, "RPBE": 530.68, "PBEsol": 530.83}, {"member": "CoCp(CO)2", "note": "1s of O in CoCp(CO)2, bonded to C; its sort is unchecked against measurements", "r²SCAN": 531.14, "RPBE": 531.12, "PBEsol": 531.22}], "agreement": {"margin": 0.1, "all methods": {"on_each_member's_sign": {"agree": 2, "disagree": 0}, "on_each_pair's_order": {"agree": 1, "disagree": 0}}, "RPBE against r²SCAN": {"on_each_member's_sign": {"agree": 2, "disagree": 0}, "on_each_pair's_order": {"agree": 1, "disagree": 0}, "mean_difference": 0.01, "mean_absolute_difference_as_percent_of_the_mean_size": 0.0, "mean_absolute_difference_in_changes_between_members_as_percent_of_their_mean_size": 12.0}, "PBEsol against r²SCAN": {"on_each_member's_sign": {"agree": 2, "disagree": 0}, "on_each_pair's_order": {"agree": 1, "disagree": 0}, "mean_difference": 0.135, "mean_absolute_difference_as_percent_of_the_mean_size": 0.0, "mean_absolute_difference_in_changes_between_members_as_percent_of_their_mean_size": 22.0}}}, {"quantity": "C 1s binding energy from the Fermi level, in eV", "methods_and_checks": ["Plane-wave PAW DFT in VASP 6.6.1, as the difference of total energies with and without a core hole, corrected on a surface for the hole's periodic images. Each functional takes the same structure, which r²SCAN+rVV10 in our DFT code relaxed, mostly from a learned potential's proposal. Each element's binding energies are tied to one measured line, so the functionals' agreement on their size shows little, and it's their changes between members that test them. The runs have a frozen core, and on our test molecules r²SCAN's 2p shifts of Al, Si, P and S were on average 6 to 7% larger than all-electron PySCF's, by up to 0.6 eV, and some metals' were off by as large a share or more. A small shift whose initial- and final-state parts nearly cancel can be off by a larger one. A member with unlike atoms of an element gives the sort that its note names. Unless the quantity names an element, that atom can be of another element from one member to the next, as the one that binds comes first. Outside metals each face has its own zero, its vacuum level, so a change of binding energy between faces includes that of their potentials, and spectra wouldn't show it as it stands. Members can differ in their site and coverage, and their own records have the known errors."], "members": [{"member": "Co(CO)3(NO)", "note": "1s of C in Co(CO)3(NO), bonded to O and Co, and to 3 Ir of the surface; its own record has a doubt; its sort is unchecked against measurements", "r²SCAN": 285.19, "RPBE": 285.2, "PBEsol": 285.42}, {"member": "CoCp(CO)2", "note": "1s of C in CoCp(CO)2, bonded to O and Co, and to Ir of the surface; its sort is unchecked against measurements", "r²SCAN": 285.8, "RPBE": 285.7, "PBEsol": 285.91}], "agreement": {"margin": 0.1, "all methods": {"on_each_member's_sign": {"agree": 2, "disagree": 0}, "on_each_pair's_order": {"agree": 1, "disagree": 0}}, "RPBE against r²SCAN": {"on_each_member's_sign": {"agree": 2, "disagree": 0}, "on_each_pair's_order": {"agree": 1, "disagree": 0}, "mean_difference": -0.045, "mean_absolute_difference_as_percent_of_the_mean_size": 0.0, "mean_absolute_difference_in_changes_between_members_as_percent_of_their_mean_size": 18.0}, "PBEsol against r²SCAN": {"on_each_member's_sign": {"agree": 2, "disagree": 0}, "on_each_pair's_order": {"agree": 1, "disagree": 0}, "mean_difference": 0.17, "mean_absolute_difference_as_percent_of_the_mean_size": 0.1, "mean_absolute_difference_in_changes_between_members_as_percent_of_their_mean_size": 19.7}}}, {"quantity": "shift from the substrate's own line, of a surface atom that the species has changed, in eV", "methods_and_checks": ["Plane-wave PAW DFT in VASP 6.6.1, as the difference of total energies with and without a core hole, corrected on a surface for the hole's periodic images. Each functional takes the same structure, which r²SCAN+rVV10 in our DFT code relaxed, mostly from a learned potential's proposal. Each element's binding energies are tied to one measured line, so the functionals' agreement on their size shows little, and it's their changes between members that test them. The runs have a frozen core, and on our test molecules r²SCAN's 2p shifts of Al, Si, P and S were on average 6 to 7% larger than all-electron PySCF's, by up to 0.6 eV, and some metals' were off by as large a share or more. A small shift whose initial- and final-state parts nearly cancel can be off by a larger one. A member with unlike atoms of an element gives the sort that its note names. Unless the quantity names an element, that atom can be of another element from one member to the next, as the one that binds comes first. Outside metals each face has its own zero, its vacuum level, so a change of binding energy between faces includes that of their potentials, and spectra wouldn't show it as it stands. Members can differ in their site and coverage, and their own records have the known errors."], "members": [{"member": "Co(CO)3(NO)", "note": "4f7/2 of surface Ir bonded to O and 9 Ir, and to C of the species; its own record has a doubt; its sort is unchecked against measurements", "r²SCAN": 0.01, "RPBE": 0.02, "PBEsol": 0.02}, {"member": "CoCp(CO)2", "note": "4f7/2 of surface Ir bonded to 9 Ir, and to C of the species; its sort is unchecked against measurements", "r²SCAN": 0.16, "RPBE": 0.13, "PBEsol": 0.12}], "agreement": {"margin": 0.1, "all methods": {"on_each_member's_sign": {"agree": 1, "disagree": 0, "too_close_to_tell": 1}, "on_each_pair's_order": {"agree": 0, "disagree": 0, "too_close_to_tell": 1}}, "RPBE against r²SCAN": {"on_each_member's_sign": {"agree": 1, "disagree": 0, "too_close_to_tell": 1}, "on_each_pair's_order": {"agree": 1, "disagree": 0}, "mean_difference": -0.01, "mean_absolute_difference_as_percent_of_the_mean_size": null, "mean_absolute_difference_in_changes_between_members_as_percent_of_their_mean_size": 26.7}, "PBEsol against r²SCAN": {"on_each_member's_sign": {"agree": 1, "disagree": 0, "too_close_to_tell": 1}, "on_each_pair's_order": {"agree": 0, "disagree": 0, "too_close_to_tell": 1}, "mean_difference": -0.015, "mean_absolute_difference_as_percent_of_the_mean_size": null, "mean_absolute_difference_in_changes_between_members_as_percent_of_their_mean_size": 33.3}}}]}